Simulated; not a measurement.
{"formula": "SrMn2Si2", "space_group": "I4/mmm", "property": "relaxed structure and formation energy", "method": {"name": "r²SCAN", "program": "dft", "known_error": "On magnetic metals in our tests, it missed measured formation enthalpies by 0.08 eV per atom and volumes by 2% on average. Its competing phases and elements may have used any of our builds. Put on one zero, their energies agreed within 0.13 meV per atom in nine of ten, but about one magnetic run in fifty ended in another state."}, "notes": ["A learned potential took the relaxation's first steps, and DFT finished it. No distortion of lower symmetry was looked for, except any that an order of spins or orbitals brings, so the crystal may be unstable against one.", "The hull is built from a list of measured and predicted phases of these elements, in the same method. Most of those were relaxed by a learned potential and then loosely by DFT, which in a few left the potential's cell as it was.", "In our tests the cohesive energies of 22 transition metals missed by 0.4 eV per atom on average, and a compound carries its elements' errors in proportion.", "The states at the Fermi level are averaged over about 0.1 eV.", "Our list of phases has no other structure of this formula, so none was compared.", "r²SCAN can give a metal moments that are too large, or that the real one lacks, and can choose the wrong order.", "r²SCAN's large moments on Mn made several metals' volumes over 5% too large in our tests."], "structure": {"cell": {"a": 4.253, "c": 10.524}, "sites": [["Sr", "2a", 0, 0, 0], ["Mn", "4d", 0, 0.5, 0.25], ["Si", "4e", 0, 0, 0.3805]], "relaxed_in": "r²SCAN", "before_relaxation": {"source": "a calculated one from the Open Quantum Materials Database", "space_group": "I4/mmm", "cell": {"a": 4.023, "c": 10.81}, "sites": [["Sr", "2a", 0, 0, 0], ["Mn", "4d", 0, 0.5, 0.25], ["Si", "4e", 0, 0, 0.366]]}}, "values": {"formation_energy_eV_per_atom": -0.46, "energy_above_hull_meV_per_atom": 0, "cohesive_energy_eV_per_atom": 3.98, "band_gap_eV": 0.0, "states_at_fermi_level_per_eV_per_atom": 0.23, "unenhanced_sommerfeld_coefficient_mJ_per_K2_per_mol_of_atoms": 0.55, "density_g_per_cm3": 4.43, "volume_Å3_per_atom": 19.03, "magnetic_order": "antiferromagnetic", "kind_of_order_is_decided_in_this_method": true, "net_moment_μB_per_formula_unit": 0.0, "dimensions_of_bonding": 3, "is_polar": false, "nearest_neighbours_Å": {"Si–Si": 2.52, "Mn–Si": 2.53, "Sr–Si": 3.26}, "neighbours": {"Sr": "8 Si at 3.26 Å and 8 Mn at 3.38 Å", "Mn": "4 Si at 2.53 Å, 4 Mn at 3.01 Å and 4 Sr at 3.38 Å", "Si": "1 Si at 2.52 Å, 4 Mn at 2.53 Å and 4 Sr at 3.26 Å"}, "lowest_mixture_of_other_formulas": [{"formula": "Mn5Si3", "space_group": "P6_3/mcm", "share_of_atoms": 0.533, "formation_energy_eV_per_atom": -0.378, "structure_is_from": "the Materials Project"}, {"formula": "SrSi", "space_group": "Cmcm", "share_of_atoms": 0.267, "formation_energy_eV_per_atom": -0.547, "structure_is_from": "the Materials Project"}, {"formula": "SrMnSi", "space_group": "P4/nmm", "share_of_atoms": 0.2, "formation_energy_eV_per_atom": -0.462, "structure_is_from": "our own calculations"}], "energy_above_that_mixture_meV_per_atom": -19}, "notes_on_the_results": {"notes": ["The formation energy is relative to fcc Sr (ferromagnetic in r²SCAN, unlike the real metal; the moments lower that metal by about 8 meV per Sr atom), antiferromagnetic δ-Mn (lower in r²SCAN than its usual form) and diamond Si.", "It has no gap, as the valence and conduction bands overlap, by at least 0.33 eV."]}, "run_times": {"relaxation_and_ground_state": ["The learned potential PET-OMat, first guess at the structure, which DFT may not use (5 atoms): 10 s on 4 vCPUs (AMD EPYC).", "r²SCAN single point, 10 runs (spin-polarised): from 6 s (5 atoms, 576 k-points, light settings) to 17 s (5 atoms, 972 k-points) on 4 vCPUs, summing to 1.8 min.", "r²SCAN single point, 2 runs (10 atoms, 288 k-points, spin-polarised, light settings): 9 to 10 s each on 16 vCPUs (AMD EPYC).", "r²SCAN relaxation, 2 runs (spin-polarised): 11 s (10 atoms, 200 k-points, 6 steps) and 42 s (5 atoms, 512 k-points, 14 steps) on 16 vCPUs.", "r²SCAN relaxation, 2 runs (5 atoms, 400 k-points, spin-polarised): 13 s (4 steps) and 29 s (6 steps) on 4 vCPUs.", "r²SCAN single point with band energies, 2 runs (5 atoms, 972 k-points, spin-polarised): 11 s (bands at 210 k-points) and 20 s (bands at 649 k-points) on 16 vCPUs (AMD EPYC).", "r²SCAN single point with band energies, 2 runs (5 atoms, 972 k-points, spin-polarised): 22 s (bands at 25 k-points) and 24 s (bands at 12 k-points) on 4 vCPUs (Intel Xeon).", "Together these used 41 vCPU-minutes."]}}